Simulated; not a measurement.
{"formula": "Ba2TmCu3O6", "space_group": "P4/mmm", "property": "relaxed structure and formation energy", "method": {"name": "r²SCAN+U (U = 3 eV on Cu)", "program": "our DFT code", "known_error": "On oxides, oxysalts and halides of mono- and divalent Cu in our tests, each left out of the fit of its elements' energies, it missed measured formation enthalpies by 0.02 eV per atom on average. Its competing phases and elements may have used one too. Put on one zero, their energies agreed within 0.13 meV per atom in nine of ten, but about one magnetic run in fifty ended in another state."}, "notes": ["A learned potential took the relaxation's first steps, and DFT finished it. No distortion of lower symmetry was looked for, except any that an order of spins or orbitals brings, so the crystal may be unstable against one.", "The hull is built from a list of measured and predicted phases of these elements, in the same method. Most of those were relaxed by a learned potential and then loosely by DFT, which in a few left the potential's cell as it was.", "The energies of the metals with a U, and of O₂, F₂ and Cl₂, each have a shift that is fitted to measured formation enthalpies.", "A label such as Cu1 counts that element's sites, in the structure's order.", "Our list of phases has no other structure of this formula, so none was compared.", "Tm is calculated as trivalent, with its 4f electrons held in the core, so their moment and levels are left out. Its PAW file is pslibrary's, regenerated with an added f projector that was set by agreement with VASP.", "Holding 4f in the core leaves false steps in formation energy from one lanthanide to the next. In our tests against measurement, and relative to La₂O₃, the sesquioxides in plain r²SCAN are bound too weakly by 0.4 eV for each Pr, 0.25 for Nd and 0.1 for Sm, and too strongly by up to 0.1 for Tb to Er and 0.2 for Tm. Gd's and Lu's, with 4f in the valence, are 0.15 and 0.2 too weak on that scale. The steps are smaller in alloys. The energy above the hull mostly cancels these steps. A frozen 4f shell overstates the lanthanides' contraction. In our r²SCAN tests against measured cells, insulators' volumes were typically 2% too large with Pr or Nd and 1 to 2% too small with Dy to Tm, against 0.5% too large with Y, La or Lu. Tm's empty 4f level may really lie below the conduction band, and narrow the gap.", "Its gap is called direct or indirect in the zone of the magnetic cell, which is twice as large as the crystal's primitive cell and folds its bands.", "In our tests on ten oxides and oxychlorides of divalent Cu, the gap in r²SCAN with a U missed measured ones by 0.4 eV on average, and was from 1.0 too narrow to 0.4 too wide.", "r²SCAN+U can choose the wrong magnetic order, or give one to a crystal that really has none."], "caution": "Some of these results are doubtful; see the notes after them.", "structure": {"cell": {"a": 3.834, "c": 11.855}, "sites": [["Ba", "2g", 0, 0, 0.304], ["Tm", "1a", 0, 0, 0], ["Cu", "1d", 0.5, 0.5, 0.5], ["Cu", "2h", 0.5, 0.5, 0.1343], ["O", "2h", 0.5, 0.5, 0.3472], ["O", "4i", 0, 0.5, 0.1171]], "relaxed_in": "r²SCAN+U (U = 3 eV on Cu)", "before_relaxation": {"source": "a calculated one from the Open Quantum Materials Database", "space_group": "P4/mmm", "cell": {"a": 3.827, "c": 11.832}, "sites": [["Ba", "2g", 0, 0, 0.3064], ["Tm", "1a", 0, 0, 0], ["Cu", "1d", 0.5, 0.5, 0.5], ["Cu", "2h", 0.5, 0.5, 0.1365], ["O", "2h", 0.5, 0.5, 0.3481], ["O", "4i", 0, 0.5, 0.1181]]}}, "values": {"formation_energy_eV_per_atom": -2.214, "energy_above_hull_meV_per_atom": 0, "band_gap_eV": 0.93, "gap_is_direct": false, "least_direct_gap_eV": 1.56, "density_g_per_cm3": 6.96, "volume_Å3_per_atom": 14.53, "magnetic_order_without_4f_moments": "antiferromagnetic", "kind_of_order_is_decided_in_this_method": true, "net_moment_without_4f_moments_μB_per_formula_unit": 0.0, "dimensions_of_bonding": 3, "is_polar": false, "nearest_neighbours_Å": {"Cu–O": 1.81, "Tm–O": 2.37, "Ba–O": 2.76}, "neighbours": {"Ba": "8 O (4 at 2.76 and 4 at 2.93 Å)", "Tm": "8 O at 2.37 Å [TmO₈ cube]", "Cu1": "2 O at 1.81 Å (180° apart)", "Cu2": "5 O (4 at 1.93 and 1 at 2.52 Å)", "O1": "2 Cu at 1.81 and 2.52 Å and 4 Ba at 2.76 Å", "O2": "2 Cu at 1.93 Å (168° apart), 2 Tm at 2.37 Å and 2 Ba at 2.93 Å"}, "shortest_distances_of_other_pairs_Å": {"Tm–Cu": 3.14, "Cu–Cu": 3.18, "Ba–Cu": 3.38, "Ba–Tm": 3.6, "Ba–Ba": 3.83, "Tm–Tm": 3.83}, "lowest_mixture_of_other_formulas": [{"formula": "BaTm2CuO5", "space_group": "Pnma", "share_of_atoms": 0.375, "formation_energy_eV_per_atom": -3.147, "structure_is_from": "the Materials Project"}, {"formula": "BaCuO2", "space_group": "Cmcm", "share_of_atoms": 0.333, "formation_energy_eV_per_atom": -1.914, "structure_is_from": "the Materials Project"}, {"formula": "BaCu2O2", "space_group": "I4_1/amd", "share_of_atoms": 0.208, "formation_energy_eV_per_atom": -1.573, "structure_is_from": "the Materials Project"}, {"formula": "CuO", "space_group": "C2/c", "share_of_atoms": 0.083, "formation_energy_eV_per_atom": -0.813, "structure_is_from": "the Materials Project"}], "energy_above_that_mixture_meV_per_atom": 0}, "notes_on_the_results": {"notes": ["The formation energy is relative to bcc Ba, hcp Tm (taken without spin, though weak 5d moments would lower it by about 25 meV per atom), Cu's fitted energy and O₂'s fitted energy.", "The relaxed crystal is itself among the listed phases, one built by analogy with a form of Ba₂SmCu₃O₆.", "Occupations of the d shells' natural orbitals, out of 1 for each spin, with U = 3 eV on Cu: Cu1, 1.00 × 4, 0.85 in both spins; Cu2, majority 1.00 × 3, 0.98, 0.97 and minority 1.00 × 3, 0.97, 0.43.", "The electrons with a U may settle in several states, and this is the lowest that a search found in this cell."]}, "run_times": {"relaxation_and_ground_state": ["The learned potential PET-OMat, first guess at the structure, which DFT may not use (12 atoms): 9 s on 4 vCPUs (AMD EPYC).", "Our DFT code, r²SCAN+U single point, 15 runs: from 13 s (12 atoms, 144 k-points, light settings) to 39 s (24 atoms, 72 k-points, spin-polarised, light settings) on 4 vCPUs (AMD EPYC), summing to 6.9 min.", "Our DFT code, r²SCAN+U single point, 4 runs (spin-polarised): from 16 s to 25 s (both of those: 24 atoms, 72 k-points, light settings) on 16 vCPUs (AMD EPYC), summing to 78 s.", "Our DFT code, r²SCAN+U search for the lowest filling of the orbitals, 2 runs (spin-polarised, light settings): 25 s (24 atoms, 8 k-points) and 68 s (12 atoms, 16 k-points) on 4 vCPUs (AMD EPYC).", "Our DFT code, r²SCAN+U relaxation, 2 runs (spin-polarised): 27 s (24 atoms, 64 k-points, 5 steps) and 29 s (12 atoms, 200 k-points, 8 steps) on 16 vCPUs (AMD EPYC).", "Our DFT code, r²SCAN+U single point with band energies, 2 runs (24 atoms, 100 k-points, spin-polarised): 24 s (bands at 9 k-points) and 39 s (bands at 59 k-points) on 16 vCPUs (AMD EPYC).", "Together these used 87 vCPU-minutes."]}}